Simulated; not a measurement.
{"material": "amorphous SiO₂/largely crystalline HfO₂ with an oxide layer of 50% Be and 50% V", "family": "dipole layers between amorphous silica and largely crystalline hafnia", "design": {"dopant": "V", "codopant": "Be", "share": 50}, "added_cations_1e14_per_cm2": {"Be": 3.63, "V": 3.63}, "method": "Learned potentials made this structure. NEP89 quenched the two films, and PET-MAD relaxed them, and then, with every mass set to 25 u, melted the middle of the stack at 5000 K, held it at 3200 K for 4.5 ps, cooled it to 1400 K in 9 ps and then to 100 K, and relaxed it. r²SCAN at 500 eV (PAW, Γ point, dipole correction) then relaxed it for up to 12 steps, towards 0.12 eV/Å. Atoms tagged 0 stayed where the potentials put them, and those tagged 2 moved as one body. The undoped stacks' and crystalline oxides' values were calculated beforehand in the DFT code, with the same PAW files. A threshold shift is the vacuum step of a blank, which is the same stack with a layer of HfO₂, less this stack's.", "check_against_measurements": "This method missed its check: for six elements, differences between mean shifts were 0.32 V off, where 0.25 was allowed and predicting no change gives 0.44. That supports a large change's direction, and not its size. The other quantities are unchecked. No measured shift was compared for Be. No measured shift was compared for V.", "limits": "There is no silicon channel, gate metal or fixed charge, and the layer was put at the interface by hand. The potentials have no explicit long-range electrostatics. PET-MAD's energies favour large dipoles more than r²SCAN's do, so it probably exaggerates differences between layers. The slab's free faces can set its gap. The melt's height is fixed by an assumed volume for each oxide, which the added thickness mostly repeats.", "note": "This is one small glass. Its step scatters from glass to glass by 0.6 to 1.2 V, depending on the layer, so only the mean of many is a prediction. A state's shares are as the DFT code divides it among the atoms, and another division would give other shares.", "zero_of_the_shifts": "The blank only adds HfO₂ to HfO₂, which should shift nothing, yet its vacuum step lies 0.26 ± 0.05 V from that of the stack with no layer, for an unknown cause. So the zero of these shifts is unsure by about that much, and those from the blank were mostly more negative than the measured ones.", "threshold_shift_of_all_cells_V": {"mean": 0.004, "standard_error": 0.084, "cells": 123, "mean_from_the_stack_with_no_layer": 0.261}, "r2SCAN": {"vacuum_step_hafnia_less_silica_eV": -2.06, "slab_gap_eV": 1.756, "highest_filled_state_shares": {"Si": 0.0, "O": 0.95, "Hf": 0.04, "Be": 0.0, "V": 0.0}, "lowest_empty_state_shares": {"Si": 0.0, "O": 0.27, "Hf": 0.03, "Be": 0.0, "V": 0.71}, "threshold_shift_V": -0.342, "largest_force_left_eV_per_angstrom": 0.109, "dopants": {"Be": {"effective_coordination_number": 3.42, "oxygen_bond_angstrom": 1.575, "share_of_its_oxygens_on_Si": 0.29, "share_of_its_oxygens_on_Hf": 0.71}, "V": {"effective_coordination_number": 4.13, "oxygen_bond_angstrom": 1.73, "share_of_its_oxygens_on_Si": 0.12, "share_of_its_oxygens_on_Hf": 0.69}}, "Si_O_Si_bridges": 43, "oxygens_on_one_Si": 10, "O_O_bonds": 0}, "structure_from_the_learned_potentials": {"cell_angstrom": [10.5, 10.5, 29.0], "elements": "Si O O O O O Si Si Si O O Si O O O O Si O Si O O Si Si O O O Si O O Si O O Si Si O Si O Si O O Si Si Si O O O O O Si O O O O O O O O O Si O O O Si O Si O Si O O O Si O Hf Hf Hf O O O O O O O O O O O O Hf Hf Hf O O Hf Hf Hf O Hf Hf O Hf Hf O O O O O Hf O O O Hf Hf O Hf O O O Hf O Hf O O O O O O O O Hf O O O O O O Hf Hf Hf O Hf O O O O O Be O O V V Be O Be O O O O O O O O Be V V O O", "tags": "1110001011101001010110000001010001111000110010010101001010110110100101012222112221122111111211222121212111221111211122122111122222122121222111221111111111111111111111", "positions_angstrom": [[0.339, 7.255, 11.86], [8.847, 5.357, 10.027], [4.776, 2.773, 11.584], [1.648, 9.165, 5.737], [3.771, 7.743, 5.359], [7.476, 1.032, 6.0], [3.993, 3.62, 12.745], [8.667, 5.42, 8.413], [1.545, 6.162, 16.426], [9.216, 1.078, 14.637], [6.241, 0.635, 17.099], [5.131, 8.196, 6.146], [0.811, 0.163, 12.944], [7.151, 5.95, 8.293], [3.136, 3.356, 7.302], [6.438, 6.086, 11.193], [9.757, 3.975, 6.39], [10.056, 8.186, 10.746], [4.71, 3.02, 7.274], [6.964, 3.678, 10.424], [1.925, 4.228, 9.527], [0.182, 9.459, 6.353], [2.316, 7.725, 6.055], [6.136, 0.165, 8.022], [9.752, 8.157, 6.015], [8.655, 4.036, 7.579], [6.038, 0.501, 6.462], [3.195, 9.909, 11.601], [9.465, 2.635, 5.585], [2.293, 4.942, 10.927], [4.958, 1.707, 6.336], [1.26, 6.576, 5.636], [10.224, 6.617, 6.2], [4.192, 8.76, 11.033], [4.038, 2.768, 14.173], [5.779, 2.624, 10.293], [9.649, 8.514, 17.805], [5.891, 5.716, 7.304], [1.317, 1.88, 8.604], [0.708, 3.971, 7.108], [6.533, 10.317, 9.56], [4.944, 6.11, 11.809], [0.189, 0.71, 8.762], [9.818, 6.382, 7.772], [8.802, 9.939, 12.298], [0.458, 9.828, 7.928], [9.933, 0.17, 5.637], [6.491, 1.19, 10.394], [9.016, 1.282, 6.353], [2.482, 3.908, 12.198], [6.062, 6.858, 6.13], [10.307, 0.293, 10.267], [9.345, 1.273, 7.974], [4.539, 5.926, 8.196], [3.416, 7.895, 9.913], [2.402, 7.455, 7.665], [7.995, 9.624, 9.753], [9.585, 5.311, 5.462], [2.105, 9.634, 12.788], [3.806, 5.541, 10.77], [4.741, 8.423, 7.716], [4.908, 8.953, 16.214], [9.277, 9.602, 10.75], [5.104, 2.772, 8.818], [7.654, 4.969, 11.09], [5.697, 9.625, 5.639], [1.774, 3.389, 8.173], [1.137, 6.017, 11.182], [5.662, 4.224, 6.704], [8.723, 3.724, 16.077], [3.788, 7.325, 8.472], [5.482, 9.363, 10.313], [4.497, 4.442, 23.201], [7.998, 9.694, 23.22], [6.247, 1.778, 22.105], [7.997, 0.662, 21.827], [2.717, 7.364, 20.036], [5.752, 0.604, 14.472], [6.249, 8.4, 23.589], [4.498, 3.189, 21.617], [8.001, 8.444, 21.634], [4.777, 5.039, 13.038], [10.489, 0.5, 17.166], [6.245, 5.589, 23.634], [6.244, 0.343, 23.641], [2.875, 9.794, 14.157], [8.034, 6.054, 14.797], [2.931, 9.171, 15.992], [4.485, 8.557, 19.547], [2.778, 2.84, 15.996], [6.335, 7.133, 19.946], [4.497, 0.662, 21.819], [9.023, 7.603, 16.044], [0.947, 3.627, 19.528], [4.497, 9.696, 23.216], [0.997, 0.663, 21.82], [0.997, 4.443, 23.207], [8.271, 3.436, 19.557], [4.5, 8.442, 21.633], [4.31, 3.23, 19.41], [7.996, 4.442, 23.205], [6.252, 4.876, 16.477], [2.747, 0.346, 23.637], [6.248, 4.318, 19.3], [4.293, 6.829, 18.247], [7.589, 7.12, 17.63], [2.749, 7.032, 22.114], [9.744, 3.15, 23.58], [8.036, 2.092, 18.084], [10.466, 6.304, 16.054], [6.05, 5.956, 18.175], [0.9, 8.113, 19.286], [9.75, 8.402, 23.59], [8.028, 8.284, 19.337], [9.734, 4.626, 19.162], [8.462, 10.317, 19.002], [7.998, 5.917, 21.821], [9.746, 1.78, 22.109], [2.624, 2.062, 19.902], [9.749, 7.033, 22.115], [2.749, 5.591, 23.634], [1.935, 9.028, 17.72], [9.854, 2.242, 20.046], [9.673, 7.308, 20.04], [0.472, 10.055, 19.444], [2.748, 3.15, 23.572], [0.993, 3.19, 21.623], [9.748, 0.345, 23.641], [2.747, 1.779, 22.103], [7.997, 3.19, 21.62], [2.822, 0.756, 16.567], [9.747, 5.59, 23.635], [0.999, 5.915, 21.821], [6.173, 1.733, 19.871], [0.998, 8.441, 21.633], [10.089, 2.155, 16.218], [0.997, 9.697, 23.216], [6.248, 7.033, 22.113], [6.246, 3.148, 23.574], [1.931, 0.578, 18.394], [4.157, 2.963, 17.529], [1.061, 2.471, 15.078], [4.499, 5.915, 21.816], [2.747, 8.403, 23.587], [2.878, 4.658, 19.492], [8.769, 5.866, 13.383], [3.535, 10.177, 19.296], [2.273, 4.751, 16.137], [6.994, 0.749, 18.66], [6.143, 10.039, 15.726], [9.884, 10.103, 18.234], [4.619, 7.665, 12.176], [5.524, 2.13, 14.354], [8.245, 4.732, 12.544], [1.168, 2.689, 17.763], [6.244, 9.541, 19.166], [6.64, 3.186, 14.425], [7.511, 9.116, 15.508], [1.501, 8.174, 12.52], [1.539, 6.381, 18.078], [2.353, 7.323, 15.659], [2.9, 6.165, 18.898], [9.794, 10.287, 13.725], [7.392, 4.42, 15.312], [9.819, 6.826, 12.99], [10.003, 8.994, 14.785]]}, "structure_after_r2SCAN": {"cell_angstrom": [10.5, 10.5, 29.0], "elements": "Si O O O O O Si Si Si O O Si O O O O Si O Si O O Si Si O O O Si O O Si O O Si Si O Si O Si O O Si Si Si O O O O O Si O O O O O O O O O Si O O O Si O Si O Si O O O Si O Hf Hf Hf O O O O O O O O O O O O Hf Hf Hf O O Hf Hf Hf O Hf Hf O Hf Hf O O O O O Hf O O O Hf Hf O Hf O O O Hf O Hf O O O O O O O O Hf O O O O O O Hf Hf Hf O Hf O O O O O Be O O V V Be O Be O O O O O O O O Be V V O O", "tags": "1110001011101001010110000001010001111000110010010101001010110110100101012222112221122111111211222121212111221111211122122111122222122121222111221111111111111111111111", "positions_angstrom": [[0.427, 7.293, 11.794], [8.873, 5.363, 10.02], [4.833, 2.777, 11.531], [1.648, 9.165, 5.737], [3.771, 7.743, 5.359], [7.476, 1.032, 6.0], [4.078, 3.606, 12.706], [8.667, 5.42, 8.413], [1.912, 6.098, 16.256], [9.384, 1.062, 14.614], [6.637, 0.583, 16.924], [5.131, 8.196, 6.146], [0.942, 0.237, 12.852], [7.151, 5.95, 8.293], [3.136, 3.356, 7.302], [6.474, 6.064, 11.186], [9.757, 3.975, 6.39], [10.111, 8.172, 10.672], [4.71, 3.02, 7.274], [7.03, 3.651, 10.418], [1.949, 4.217, 9.534], [0.182, 9.459, 6.353], [2.316, 7.725, 6.055], [6.136, 0.165, 8.022], [9.752, 8.157, 6.015], [8.655, 4.036, 7.579], [6.038, 0.501, 6.462], [3.316, 9.963, 11.521], [9.465, 2.635, 5.585], [2.339, 4.92, 10.929], [4.958, 1.707, 6.336], [1.26, 6.576, 5.636], [10.224, 6.617, 6.2], [4.263, 8.753, 10.998], [4.238, 2.697, 14.082], [5.834, 2.608, 10.256], [10.004, 8.438, 17.653], [5.891, 5.716, 7.304], [1.317, 1.88, 8.604], [0.708, 3.971, 7.108], [6.581, 10.301, 9.539], [4.982, 6.105, 11.8], [0.189, 0.71, 8.762], [9.818, 6.382, 7.772], [8.92, 9.893, 12.298], [0.458, 9.828, 7.928], [9.933, 0.17, 5.637], [6.52, 1.165, 10.384], [9.016, 1.282, 6.353], [2.552, 3.889, 12.201], [6.062, 6.858, 6.13], [10.341, 0.299, 10.272], [9.345, 1.273, 7.974], [4.539, 5.926, 8.196], [3.434, 7.895, 9.915], [2.402, 7.455, 7.665], [8.052, 9.624, 9.731], [9.585, 5.311, 5.462], [2.214, 9.689, 12.69], [3.844, 5.536, 10.768], [4.741, 8.423, 7.716], [5.252, 8.923, 16.066], [9.332, 9.588, 10.725], [5.104, 2.772, 8.818], [7.692, 4.958, 11.08], [5.697, 9.625, 5.639], [1.774, 3.389, 8.173], [1.193, 6.004, 11.191], [5.662, 4.224, 6.704], [8.982, 3.667, 15.875], [3.788, 7.325, 8.472], [5.575, 9.291, 10.277], [4.927, 4.344, 23.039], [8.427, 9.597, 23.057], [6.677, 1.68, 21.942], [8.427, 0.565, 21.664], [3.129, 7.254, 19.872], [5.997, 0.553, 14.307], [6.678, 8.302, 23.426], [4.928, 3.091, 21.454], [8.431, 8.346, 21.472], [4.835, 5.032, 13.028], [10.836, 0.434, 17.061], [6.675, 5.491, 23.471], [6.674, 0.246, 23.478], [2.995, 9.788, 14.057], [8.271, 6.046, 14.747], [3.262, 9.112, 15.838], [4.882, 8.459, 19.387], [3.051, 2.74, 15.899], [6.753, 7.042, 19.79], [4.927, 0.564, 21.657], [9.365, 7.543, 15.864], [1.358, 3.572, 19.382], [4.926, 9.598, 23.054], [1.426, 0.565, 21.658], [1.427, 4.346, 23.044], [8.682, 3.327, 19.387], [4.929, 8.344, 21.47], [4.719, 3.141, 19.232], [8.425, 4.344, 23.042], [6.543, 4.778, 16.324], [3.177, 0.248, 23.475], [6.667, 4.226, 19.128], [4.694, 6.745, 18.078], [7.96, 7.046, 17.46], [3.178, 6.934, 21.951], [10.173, 3.052, 23.417], [8.48, 1.99, 17.904], [10.834, 6.276, 15.891], [6.449, 5.876, 18.014], [1.303, 8.013, 19.121], [10.18, 8.304, 23.427], [8.44, 8.188, 19.173], [10.13, 4.526, 18.97], [8.851, 10.228, 18.894], [8.428, 5.82, 21.659], [10.176, 1.683, 21.946], [3.042, 1.969, 19.744], [10.178, 6.935, 21.952], [3.179, 5.493, 23.472], [2.256, 8.951, 17.542], [10.285, 2.162, 19.885], [10.083, 7.202, 19.877], [0.834, 9.941, 19.316], [3.178, 3.052, 23.41], [1.422, 3.092, 21.46], [10.178, 0.247, 23.479], [3.177, 1.681, 21.94], [8.426, 3.092, 21.457], [3.172, 0.68, 16.471], [10.177, 5.492, 23.472], [1.428, 5.817, 21.658], [6.601, 1.638, 19.7], [1.427, 8.343, 21.47], [10.352, 2.086, 16.152], [1.427, 9.599, 23.053], [6.678, 6.935, 21.95], [6.676, 3.05, 23.411], [2.268, 0.499, 18.273], [4.527, 2.891, 17.368], [1.325, 2.359, 15.001], [4.928, 5.817, 21.653], [3.177, 8.305, 23.424], [3.301, 4.576, 19.334], [8.899, 5.913, 13.308], [3.868, 10.03, 19.151], [2.58, 4.664, 15.964], [7.39, 0.642, 18.487], [6.476, 9.996, 15.543], [10.257, 10.001, 18.107], [4.664, 7.663, 12.158], [5.736, 2.077, 14.179], [8.317, 4.763, 12.533], [1.545, 2.61, 17.646], [6.63, 9.455, 18.948], [6.854, 3.118, 14.253], [7.833, 9.063, 15.293], [1.596, 8.241, 12.393], [1.936, 6.288, 17.916], [2.761, 7.239, 15.503], [3.309, 6.077, 18.727], [9.966, 10.294, 13.671], [7.645, 4.349, 15.118], [9.925, 6.909, 12.965], [10.343, 9.025, 14.713]]}, "run_times": ["melt and quench of 2 cells with the learned potential PET-MAD, 64 runs (166 atoms): 1,975 to 5,824 s each on 4 vCPUs (AMD EPYC, Intel Xeon).", "r²SCAN relaxation, 127 runs (166 atoms): 112 to 1,187 s each on 16 vCPUs (AMD EPYC, Intel Xeon).", "HSE06 single point, 4 runs (166 atoms): 580 to 856 s each on 16 vCPUs (AMD EPYC, Intel Xeon)."]}